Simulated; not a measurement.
{"formula": "Ba3Ca2(PO4)3F", "space_group": "P6_3/m", "property": "phonon spectrum", "method": {"name": "harmonic phonons by finite displacements in r²SCAN", "program": "Our DFT code for the forces and phonopy 4.13 for the interpolation, with our own scripts for the force constants and sums", "known_error": "In our tests of r²SCAN, 11 of 136 crystals with a measured structure had an imaginary mode, and in 7 crystals whose lowest mode was at 20i to 73i cm⁻¹, VASP's lay within 9 cm⁻¹ of it."}, "notes": ["The force constants are from frozen waves at 4 distinct wavevectors, on a superlattice that is at least 14 Å across.", "The LO–TO splitting is from Born charges and ε∞ found by perturbation theory in our DFT code with r²SCAN.", "The optical frequencies at Γ are without the shift of the longitudinal modes.", "The zone's boundary is listed only where a wave doubles the cell.", "The dispersion's lines are in the reciprocal axes of the conventional cell, and run from Γ up to the wave that doubles the primitive cell. A point with * is interpolated, which is least sure for the lowest branches, and can make a real mode imaginary. At ζ = 0 the longitudinal modes have their shift for that direction. A mode with * that lies below the lowest calculated one may be the interpolation's own error. Only the lowest and the highest modes are listed, and … stands for the rest.", "A negative frequency is an imaginary one.", "The remaining notes are on the crystal's structure and ground state.", "The gap in r²SCAN is typically 20 to 30% too narrow, by our tests."], "caution": "Some of these results are doubtful; see the notes after them.", "structure": {"cell": {"a": 9.851, "c": 7.427}, "sites": [["Ba", "6h", 0.0263, 0.2655, 0.25], ["Ca", "4f", "1/3", "2/3", 0.5043], ["P", "6h", 0.4178, 0.3827, 0.25], ["O", "6h", 0.1399, 0.6247, 0.25], ["O", "6h", 0.5465, 0.1443, 0.25], ["O", "12i", 0.0732, 0.3514, 0.5825], ["F", "2a", 0, 0, 0.25]], "relaxed_in": "r²SCAN", "starting_structure": "a calculated one from the Open Quantum Materials Database"}, "values": {"has_imaginary_modes": true, "most_imaginary_frequency_cm-1": -84, "most_imaginary_at": "M", "highest_frequency_cm-1": 1115, "optical_frequencies_at_gamma_cm-1": [-80, -75, -75, -72, -61, -61, -37, 59, 59, 65, 65, 78, 78, 80, 81, 81, 84, 84, 88, 92, 108, 111, 111, 111, 111, 118, 125, 134, 134, 136, 136, 139, 144, 147, 147, 147, 155, 158, 158, 159, 159, 165, 168, 175, 175, 178, 180, 180, 181, 194, 194, 219, 224, 224, 227, 230, 230, 233, 238, 238, 248, 251, 252, 252, 262, 317, 317, 321, 321, 394, 394, 395, 404, 404, 424, 424, 437, 438, 438, 440, 458, 550, 550, 550, 555, 555, 555, 555, 556, 557, 575, 575, 576, 576, 585, 585, 588, 592, 592, 928, 928, 928, 928, 937, 937, 997, 997, 999, 999, 1024, 1030, 1031, 1031, 1041, 1041, 1044, 1044, 1045, 1053, 1058, 1069, 1069, 1077], "highest_longitudinal_frequency_at_gamma_cm-1": 1115, "frequencies_at_zone_boundary_cm-1": {"M": [-84, -81, -70, -64, -60, -56, -42, 38, 51, 52, 54, 63, 70, 70, 75, 77, 78, 86, 89, 90, 91, 97, 98, 99, 106, 118, 118, 119, 120, 128, 130, 132, 134, 137, 137, 139, 140, 146, 146, 151, 153, 156, 160, 163, 164, 164, 168, 174, 176, 178, 179, 181, 198, 215, 225, 226, 227, 229, 230, 230, 232, 236, 240, 249, 249, 257, 269, 275, 315, 319, 324, 345, 393, 393, 394, 406, 418, 423, 424, 427, 428, 438, 454, 457, 550, 550, 550, 554, 554, 554, 556, 558, 558, 575, 579, 580, 584, 584, 584, 590, 595, 595, 928, 928, 929, 929, 939, 940, 997, 999, 1003, 1012, 1029, 1030, 1031, 1033, 1034, 1038, 1047, 1050, 1052, 1053, 1056, 1073, 1074, 1104], "L": [-75, -75, -59, -59, -47, -47, 50, 50, 65, 65, 69, 69, 74, 74, 80, 80, 87, 87, 93, 93, 106, 106, 111, 111, 112, 112, 120, 120, 121, 121, 133, 133, 134, 134, 136, 136, 141, 141, 148, 148, 155, 155, 157, 157, 167, 167, 173, 173, 186, 186, 187, 187, 194, 194, 211, 211, 227, 227, 233, 233, 234, 234, 247, 247, 260, 260, 262, 262, 319, 319, 325, 325, 401, 401, 405, 405, 415, 415, 428, 428, 430, 430, 453, 453, 551, 551, 553, 553, 555, 555, 561, 561, 565, 565, 573, 573, 585, 585, 588, 588, 590, 590, 928, 928, 928, 928, 939, 939, 997, 997, 1008, 1008, 1021, 1021, 1029, 1029, 1035, 1035, 1040, 1040, 1071, 1071, 1082, 1082, 1092, 1092], "A": [-60, -60, -59, -59, -59, -59, 45, 45, 45, 45, 58, 58, 66, 66, 66, 66, 85, 85, 97, 97, 97, 97, 121, 121, 121, 121, 122, 122, 128, 128, 128, 128, 130, 130, 137, 137, 151, 151, 151, 151, 151, 151, 167, 167, 167, 167, 169, 169, 188, 188, 188, 188, 188, 188, 204, 204, 228, 228, 228, 228, 245, 245, 245, 245, 251, 251, 277, 277, 319, 319, 319, 319, 401, 401, 401, 401, 418, 418, 430, 430, 430, 430, 450, 450, 553, 553, 553, 553, 556, 556, 561, 561, 561, 561, 580, 580, 586, 586, 586, 586, 586, 586, 928, 928, 928, 928, 937, 937, 997, 997, 997, 997, 1029, 1029, 1029, 1029, 1039, 1039, 1046, 1046, 1071, 1071, 1071, 1071, 1098, 1098]}, "dispersion_cm-1": {"(ζ, 0, 0)": {"ζ = 0": [-80, -75, -75, -72, -61, -61, -37, 0, 0, 0, 59, 59, 65, 77, 78, 78, 80, 81, 81, 84, 84, 88, 92, "…", 1053, 1058, 1069, 1077, 1106], "ζ = 1/4*": [-83, -78, -72, -71, -60, -55, -40, 22, 28, 50, 62, 65, 68, 69, 70, "…", 1054, 1057, 1071, 1076, 1105], "ζ = 1/2": [-84, -81, -70, -64, -60, -56, -42, 38, 51, 52, 54, 63, 70, 70, 75, "…", 1053, 1056, 1073, 1074, 1104]}, "(ζ, ζ, 0)": {"ζ = 0": [-80, -75, -75, -72, -61, -61, -37, 0, 0, 0, 59, 59, 65, 77, 78, 78, 80, 81, 81, 84, 84, 88, 92, "…", 1053, 1058, 1069, 1077, 1106], "ζ = 1/3*": [-87, -76, -69, -69, -57, -57, -43, 48, 48, 57, 57, 59, 63, 72, 75, 75, 83, 86, 86, 86, 97, 97, "…", 1051, 1051, 1052, 1054, 1054, 1073, 1073, 1104], "ζ = 1/2": [-84, -81, -70, -64, -60, -56, -42, 38, 51, 52, 54, 63, 70, 70, 75, "…", 1053, 1056, 1073, 1074, 1104]}, "(0, 0, ζ)": {"ζ = 0": [-75, -75, -72, -69, -61, -61, -27, 0, 0, 0, 59, 59, 65, 65, 78, 78, 80, 81, 81, 84, 84, 88, 92, 108, "…", 1053, 1058, 1069, 1069, 1077, 1115], "ζ = 1/4*": [-69, -69, -67, -62, -59, -59, 18, 26, 26, 52, 52, 63, 63, 71, 75, 75, 82, 82, 89, 92, 92, 97, 97, "…", 1055, 1055, 1062, 1073, 1073, 1080, 1111], "ζ = 1/2": [-60, -60, -59, -59, -59, -59, 45, 45, 45, 45, 58, 58, 66, 66, 66, 66, 85, 85, 97, 97, 97, 97, 121, 121, 121, 121, 122, 122, 128, 128, 128, 128, 130, 130, 137, 137, 151, 151, 151, 151, 151, 151, 167, 167, 167, 167, "…", 1029, 1029, 1029, 1029, 1039, 1039, 1046, 1046, 1071, 1071, 1071, 1071, 1098, 1098]}}, "density_of_states": {"bin_width_cm-1": 100, "percent_of_modes": [12, 25, 12, 5, 8, 14, 0, 0, 0, 7, 12, 0], "percent_imaginary": 5.2}, "mean_frequency_cm-1": null, "zero_point_energy_meV_per_atom": null, "vibrational_entropy_J_per_K_mol_atoms": null, "isochoric_heat_capacity_J_per_K_mol_atoms": null}, "ground_state": {"method": "r²SCAN", "program": "our DFT code", "energy_above_hull_meV_per_atom": 28, "magnetic_order": "none"}, "notes_on_the_results": {"notes": ["There are imaginary modes at 4 of the 4 wavevectors that were calculated. The lowest calculated mode is 84i cm⁻¹ at M. It has 46% of its kinetic energy on F, 39% on O and 13% on Ca. F moves furthest. So the crystal would distort at 0 K, unless zero-point motion prevents it. Heat can make such a structure stable, which harmonic phonons can't show.", "The sums over the modes don't count as values, since they need every mode to be real. With every imaginary mode, which is 5.2% of all, taken as a real one of the same size, the sums over the zone give a mean frequency of 401 cm⁻¹, a zero-point energy of 74.6 meV per atom, and at 298 K an entropy of 23.2 and a heat capacity of 18.1 J/(K·mol of atoms). The lowest gap in the spectrum runs from 308 to 315 cm⁻¹."]}, "run_times": {"this_property": ["Our DFT code, r²SCAN single point, 108 runs: from 18 s (42 atoms, 48 k-points) to 3.0 min (84 atoms, 24 k-points) on 16 vCPUs, summing to 2.6 h.", "Our DFT code, r²SCAN DFPT permittivity and Born charges with their ground state (42 atoms, 3×3×3 k-mesh, further k-points of its own for the field's response): 55 s on 16 vCPUs (Intel Xeon).", "phonopy, phonon spectrum and thermal properties from given force constants (42 atoms): 12 s on 4 vCPUs (AMD EPYC).", "phonopy, phonon density of states from given force constants (42 atoms): 5 s on 4 vCPUs (AMD EPYC).", "phonopy, phonon dispersion from given force constants (42 atoms): 2 s on 4 vCPUs (AMD EPYC).", "Together these used 42 vCPU-hours."]}}